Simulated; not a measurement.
{"formula": "CaRh4In8", "space_group": "I4/mmm", "property": "orbital make-up of the electronic states", "method": {"name": "r²SCAN, with Löwdin's projections of the states", "program": "our DFT code", "known_error": "In our tests on 61 crystals, our DFT code and VASP agreed within 0.05 eV on a centre and 1 point on a share nine times in ten, but another choice of orbitals often changes a share by 10 to 60% of itself, and typically moves a centre by 0.1 eV, or by 0.3 for an early metal's d and 0.7 for a metal's p."}, "notes": ["Our DFT code projects the states on free atoms' orbitals, made orthogonal by Löwdin's method, and our own script averages over energy, so counts and shares are approximate.", "A shell's centre is the mean energy of the middle 80% of its filled states, over all its element's atoms, and its marks are the means around their 10% and 90% points. Its count includes its share of the bonds, so a formally empty shell has one too.", "Energies are from the Fermi level, and states are counted down to −12 eV, or −17 for In 5s and In 5p. A shell may have gaps between its marks, so its centre is a mean and needn't be a level. Weight in a distant band can pull a mark far out, and the centre too.", "Densities of states are of both spins, and are converged to about 5%, except beside narrow peaks and in dips. Those at the Fermi level are averaged over about 0.1 eV, so beside a steep edge they take in its tail.", "The rest of the states lies in shells that aren't named, such as most elements' outer s, or in no orbital, as between the atoms. Most metals' empty p shells aren't projected on, so their neighbours' counts and shares take in part of that weight.", "The empty d shell of Ca is projected on for the shares, and not for the counts.", "The d shell of Ca is wide enough to take in part of the neighbours' states, so its weight at the Fermi level can be too high.", "These states are calculated without spin–orbit coupling, which would split In 5p."], "values": {"filled_shells": {"Rh 4d": {"electrons_per_atom": 8.5, "centre_eV": -2.25, "lower_mark_eV": -4.1, "upper_mark_eV": -0.8}, "In 5s": {"electrons_per_atom": 1.0, "centre_eV": -6.17, "lower_mark_eV": -9.1, "upper_mark_eV": -2.4}, "In 5p": {"electrons_per_atom": 2.1, "centre_eV": -3.56, "lower_mark_eV": -7.7, "upper_mark_eV": -0.6}}, "states_at_the_fermi_level_per_eV_per_atom": 0.48, "mean_states_per_eV_per_atom_in_ranges_from_the_fermi_level": {"−1.5 to 0 eV": 0.71, "−0.3 to 0 eV": 0.44, "0 to 0.3 eV": 0.43, "0 to 1.5 eV": 0.35}, "shares_at_the_fermi_level_percent": {"In 5p": 44, "Rh 4d": 40, "In 5s": 7, "Ca 3d": 6, "the rest": 4}, "states_at_the_fermi_level_per_eV_per_atom_of_its_element": {"Ca 3d": 0.36, "Rh 4d": 0.62, "In 5s": 0.051, "In 5p": 0.34}}, "structure": {"cell": {"a": 9.379, "c": 5.836}, "sites": [["Ca", "2a", 0, 0, 0], ["Rh", "8f", 0.25, 0.25, 0.25], ["In", "8i", 0.3323, 0, 0], ["In", "8j", 0.2758, 0.5, 0]], "relaxed_in": "r²SCAN", "starting_structure": "a calculated one from the Alexandria database"}, "ground_state": {"method": "r²SCAN", "program": "our DFT code", "energy_above_hull_meV_per_atom": 57, "magnetic_order": "none"}, "notes_on_the_results": {"notes": ["Within 1.5 eV of the Fermi level the density of states, per eV and atom and averaged over about 0.1 eV, is highest (0.99) at −1.15 eV. Within 1.5 eV of the Fermi level it is lowest (0.27) at +0.35 eV."]}, "run_times": {"this_property": ["Our DFT code, r²SCAN single point with density of states, 2 runs (13 atoms, 7×7×7 k-mesh, 13×13×13 k-mesh for the density of states): 61 to 66 s each on 16 vCPUs (Intel Xeon).", "Of these, the runs added for the analysis of the shells (methods run: r²SCAN) used 18 vCPU-minutes.", "Of these, the runs added for the analysis of the Fermi level (methods run: r²SCAN) used 16 vCPU-minutes.", "A calculation may also rest on runs that weren't added for it."]}}